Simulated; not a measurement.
{"formula": "Ba3HfS5", "space_group": "I4/mcm", "property": "spin–orbit splittings at the band edges", "method": {"name": "r²SCAN with spin–orbit coupling", "program": "dft", "known_error": "In our tests on 11 semiconductors with no atom heavier than tellurium, r²SCAN's split-off energies were typically 5% under the measured ones (in Carrier and Wei, arXiv:cond-mat/0403409), while its gaps are usually too narrow, and its spin splittings have had only one test against measurement (Sakano et al., arXiv:1205.3005)."}, "notes": ["The bands, and so the gap, were made self-consistent with spin–orbit coupling, with no atom moved.", "The crystal has an inversion, which with time reversal keeps every level twofold, so no band's spins are split.", "Coordinates of k are in the reciprocal axes of the conventional cell.", "The remaining notes are on the crystal's structure and ground state.", "The gap in r²SCAN+rVV10 is typically 20 to 30% too narrow, by our tests."], "structure": {"cell": {"a": 8.427, "c": 14.38}, "sites": [["Ba", "4a", 0, 0, 0.25], ["Ba", "8h", 0.1606, 0.6606, 0], ["Hf", "4b", 0, 0.5, 0.25], ["S", "4c", 0, 0, 0], ["S", "16l", 0.1554, 0.6554, 0.3507]], "relaxed_in": "r²SCAN+rVV10", "starting_structure": "a calculated one from the Alexandria database"}, "values": {"r²SCAN_gap_without_the_coupling_eV": 1.92, "r²SCAN_gap_with_the_coupling_eV": 1.91, "valence_top_at": "zone-boundary point k = (0, 0, 1)", "conduction_bottom_at": "zone-boundary point k = (0, 0, 1)", "valence_spin_splitting_meV": 0, "valence_spin_splitting_coefficient_α_eV_Å": 0, "conduction_spin_splitting_meV": 0, "conduction_spin_splitting_coefficient_α_eV_Å": 0}, "ground_state": {"method": "r²SCAN+rVV10", "program": "dft", "energy_above_hull_meV_per_atom": 75, "magnetic_order": "none"}, "notes_on_the_results": {"notes": ["Without the coupling, the valence edge at the zone-boundary point k = (0, 0, 1) has three levels within 219 meV. With it, the second pair of levels there lies 213 meV lower than the first, and the third 229 meV lower. The closest fit to one threefold level has a split-off energy of 24 meV. That doesn't count as a value, since unrelated levels can fit so small an energy by chance.", "Without the coupling, the conduction edge isn't a threefold level that lies clear of the other bands, so it gets no split-off energy."]}, "run_times": {"this_property": ["r²SCAN single point, 2 runs (18 atoms): 9 s (16 k-points) and 18 s (75 k-points) on 4 vCPUs (AMD EPYC).", "r²SCAN single point with band energies (18 atoms, 16 k-points, bands at 37 k-points): 10 s on 16 vCPUs (AMD EPYC).", "r²SCAN single point with band energies (18 atoms, 16 k-points, bands at 17 k-points): 19 s on 4 vCPUs (AMD EPYC).", "r²SCAN+SOC single point with band energies (18 atoms, 16 k-points, with a search for the band edges over many further k-points): 17 s on 16 vCPUs (AMD EPYC).", "Together these used 10 vCPU-minutes."]}}